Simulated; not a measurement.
{"formula": "Ga2O3", "space_group": "R-3c", "property": "surface energy and band edges", "of": {"face": "(0 0 0 1)", "termination": "Ga, with 3 O at 0.82 Å beneath it as cut"}, "method": {"name": "r²SCAN on a slab, with HSE06 for the band edges that are marked so", "program": "dft", "known_error": "In our tests on ten faces, ionisation energies were on average 0.4 eV off in HSE06 and 0.8 in r²SCAN, and up to 1.1 and 1.7 too low (MgO), and seven faces' affinities 0.3 and 0.4 eV off on average, and up to 0.9 and 1.2; the surface energy is untested."}, "notes": ["The cut breaks 27.9 Ga–O (2.07 Å) bonds per nm², for the two new faces together.", "The slab is bare and stoichiometric. A learned potential (PET-OMat) chose its cut and starting positions, from which r²SCAN relaxed it, with its middle held. A reconstruction may have been missed.", "The remaining notes are on the crystal's structure and ground state.", "The measured crystal that matches it was made under high pressure, and may be only metastable at normal pressure.", "A real form can lie above another if it is made at high pressure or temperature. DFT can also misrank two forms, as r²SCAN puts rutile above anatase, and hcp Co above bcc.", "The gap in r²SCAN is typically 20 to 30% too narrow, by our tests."], "caution": "The crystal's structure or ground state is in some doubt; see the notes after the results.", "structure": {"cell": {"a": 4.984, "c": 13.443}, "sites": [["Ga", "12c", 0, 0, 0.1446], ["O", "18e", 0.3036, 0, 0.25]], "relaxed_in": "r²SCAN", "starting_structure": "a measured one from the Crystallography Open Database", "slab": {"atoms": 50, "thickness_A": 22.4, "surface_cell": {"a": 4.98, "b": 4.98, "gamma": 120.0}}}, "values": {"surface_energy_J_per_m2": 1.23, "ionisation_energy_eV": 7.03, "electron_affinity_eV": 3.48, "ionisation_energy_hse06_eV": 7.73, "electron_affinity_hse06_eV": 3.11, "gap_at_face_eV": 3.55, "tensile_surface_stress_averaged_over_directions_N_per_m": -2.7, "outer_atoms_move_out_from_slab_middle_A": {"Ga": -0.7}}, "measured": ["Measured on Ga2O3 (β): electron affinity 4 eV (bulk).", "Measured on Ga2O3 (C2/m): electron affinity 4 eV."], "ground_state": {"method": "r²SCAN", "program": "dft", "energy_above_hull_meV_per_atom": 18, "magnetic_order": "none"}, "notes_on_the_results": {"notes": ["The remaining notes are on the crystal's structure and ground state.", "The crystal lies 18 meV per atom above another structure of this formula, a measured one (COD 2004987) in space group C2/m."]}, "run_times": {"this_property": ["The learned potential PET-OMat, first guess at the structure, which DFT may not use (10 atoms): 6 s on 4 vCPUs (AMD EPYC).", "The learned potential PET-OMat, screening and relaxations of candidate slabs, 3 runs (at most 128 atoms): from 45 s (1 face) to 7.6 min (13 faces) on 16 vCPUs, summing to 9.6 min.", "r²SCAN relaxation in a fixed cell, 6 runs (16 k-points, cell with vacuum): from 20 s (30 atoms, 4 steps) to 1.9 min (50 atoms, 8 steps) on 16 vCPUs, summing to 5.5 min.", "r²SCAN single point, 8 runs: from 5 s (10 atoms, 120 k-points) to 50 s (30 atoms, 20 k-points, cell with vacuum) on 4 vCPUs, summing to 2.1 min.", "r²SCAN single point, 4 runs (cell with vacuum): from 10 s (30 atoms, 20 k-points) to 20 s (50 atoms, 20 k-points) on 16 vCPUs (AMD EPYC), summing to 60 s.", "r²SCAN single point with band energies, 3 runs (50 atoms, cell with vacuum): from 19 s (25 k-points, bands at 14 k-points) to 56 s (20 k-points, bands at 38 k-points) on 16 vCPUs (AMD EPYC), summing to 1.7 min.", "r²SCAN single point with band energies, 2 runs (10 atoms, bands at 1 k-point): 2 s (108 k-points) and 3 s (4×4×4 k-mesh) on 4 vCPUs.", "HSE06 single point with band energies (10 atoms, 4×4×4 k-mesh, bands at 1 k-point): 8 s on 16 vCPUs (AMD EPYC).", "HSE06 single point, 3 runs (30 atoms, 9 k-points, cell with vacuum): 31 s to 2.3 min each on 16 vCPUs (AMD EPYC), summing to 4.5 min.", "Together these used 6.1 vCPU-hours.", "These runs were for 3 cuts of its faces together."]}}